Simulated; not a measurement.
{"formula": "CsGeBr3", "space_group": "Pm-3m", "property": "effective masses", "method": {"name": "r²SCAN+rVV10 without spin–orbit coupling or phonons, as the bare bands' conductivity masses, averaged over each edge's carriers at 300 K", "program": "The DFT code and BoltzTraP2 26.3.1", "known_error": "In our tests against HSE06 with spin–orbit coupling, r²SCAN's mean masses were 8% off for the electrons of 12 semiconductors and 13% off for the holes of nine, which were mostly too light."}, "notes": ["The distance to the next band is the least at one k-point, among the states within 0.1 eV of the edge.", "A density-of-states mass gives the effective density of states at 300 K, and can lie under the conductivity mass where a band isn't parabolic.", "The remaining notes are on the crystal's structure and ground state.", "A real form can lie above another if it is made at high pressure or temperature. DFT can also misrank two forms, as r²SCAN puts rutile above anatase, and hcp Co above bcc."], "caution": "The crystal's structure or ground state is in some doubt; see the notes after the results.", "values": {"electron_mass_mₑ": 0.24, "electron_density_of_states_mass_mₑ": 0.76, "effective_density_of_conduction_states_at_300_K_per_cm3": 1.7e+19, "conduction_bottom_at": "R", "distance_to_the_next_conduction_band_eV": 0.0, "hole_mass_mₑ": 0.061, "hole_density_of_states_mass_mₑ": 0.055, "effective_density_of_valence_states_at_300_K_per_cm3": 3.2e+17, "valence_top_at": "R", "distance_to_the_next_valence_band_eV": 2.25}, "structure": {"cell": {"a": 5.493}, "sites": [["Cs", "1a", 0, 0, 0], ["Ge", "1b", 0.5, 0.5, 0.5], ["Br", "3c", 0, 0.5, 0.5]], "relaxed_in": "r²SCAN+rVV10", "starting_structure": "a calculated one from the Materials Project"}, "ground_state": {"method": "r²SCAN+rVV10", "program": "dft", "energy_above_hull_meV_per_atom": 8, "magnetic_order": "none"}, "notes_on_the_results": {"notes": ["Three bands meet at the conduction bottom.", "The remaining notes are on the crystal's structure and ground state.", "The crystal lies 8 meV per atom above another structure of this formula, one from the Materials Project in space group R3m.", "At its size, the gap in r²SCAN+rVV10 is typically 20 to 40% too narrow, by our tests, and can be under half the real one."]}, "run_times": {"this_property": ["r²SCAN+rVV10 single point with band energies, 4 runs (5 atoms, 128 k-points): from 5 s (bands at 1 k-point) to 9 s (bands at 88 k-points) on 4 vCPUs (AMD EPYC), summing to 30 s.", "r²SCAN+rVV10 single point with band energies, 3 runs (5 atoms, 128 k-points): from 5 s to 6 s (both of those: bands at 320 k-points) on 16 vCPUs (AMD EPYC), summing to 17 s.", "BoltzTraP2, band interpolation and Boltzmann transport (5 atoms, 4 bands, 491 irreducible k-points): 14 s on 4 vCPUs (Intel Xeon).", "Together these used 7.5 vCPU-minutes."]}}